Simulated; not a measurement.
{"formula": "K2Mg(H2P2O7)2·2H2O", "space_group": "P-1", "property": "spin–orbit splittings at the band edges", "method": {"name": "r²SCAN with spin–orbit coupling", "program": "dft", "known_error": "In our tests on 11 semiconductors with no atom heavier than tellurium, r²SCAN's split-off energies were typically 5% under the measured ones (in Carrier and Wei, arXiv:cond-mat/0403409), while its gaps are usually too narrow, and its spin splittings have had only one test against measurement (Sakano et al., arXiv:1205.3005)."}, "notes": ["The bands, and so the gap, were made self-consistent with spin–orbit coupling, with no atom moved.", "The crystal has an inversion, which with time reversal keeps every level twofold, so no band's spins are split.", "Coordinates of k are in the reciprocal axes of the conventional cell.", "The remaining notes are on the crystal's structure and ground state.", "The gap in r²SCAN is typically 20 to 30% too narrow, by our tests."], "structure": {"cell": {"a": 6.829, "b": 7.374, "c": 7.58, "alpha": 80.6, "beta": 72.13, "gamma": 82.76}, "sites": [["K", "2i", 0.3832, 0.7593, 0.2063], ["Mg", "1a", 0, 0, 0], ["H", "2i", 0.118, 0.3119, 0.782], ["H", "2i", 0.1298, 0.1748, 0.6406], ["H", "2i", 0.2552, 0.4499, 0.0288], ["H", "2i", 0.4463, 0.2259, 0.4248], ["P", "2i", 0.1772, 0.2237, 0.2532], ["P", "2i", 0.2514, 0.6845, 0.7413], ["O", "2i", 0.056, 0.2047, 0.7668], ["O", "2i", 0.0642, 0.7269, 0.6483], ["O", "2i", 0.2005, 0.1032, 0.1053], ["O", "2i", 0.2372, 0.8215, 0.8712], ["O", "2i", 0.2477, 0.4852, 0.83], ["O", "2i", 0.2644, 0.1432, 0.4108], ["O", "2i", 0.2707, 0.4125, 0.1609], ["O", "2i", 0.4365, 0.7101, 0.5601]], "relaxed_in": "r²SCAN", "starting_structure": "a measured one from the Crystallography Open Database"}, "values": {"r²SCAN_gap_without_the_coupling_eV": 6.21, "r²SCAN_gap_with_the_coupling_eV": 6.21, "valence_top_at": "near k = (−0.33, 0.33, 0.42)", "conduction_bottom_at": "Γ", "valence_spin_splitting_meV": 0, "valence_spin_splitting_coefficient_α_eV_Å": 0, "conduction_spin_splitting_meV": 0, "conduction_spin_splitting_coefficient_α_eV_Å": 0}, "ground_state": {"method": "r²SCAN", "program": "dft", "energy_above_hull_meV_per_atom": 0, "magnetic_order": "none"}, "notes_on_the_results": {"notes": ["Without the coupling, neither edge is a threefold level that lies clear of the other bands, so no split-off energy is given."]}, "run_times": {"this_property": ["r²SCAN+SOC single point with band energies (31 atoms, 36 k-points, with a search for the band edges over many further k-points): 21 s on 16 vCPUs (AMD EPYC)."]}}